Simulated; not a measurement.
{"formula": "Ba3PtO5", "space_group": "P4/mbm", "property": "band gap", "method": {"name": "HSE06, without phonons or spin–orbit coupling", "program": "dft", "known_error": "In our one test on a magnet of a 4d or 5d metal HSE06's gap was about 2 eV wider than the measured one, and in 44 magnetic insulators of 3d metals it missed by 0.7 eV on average."}, "notes": ["The least direct gap is taken within one spin.", "HSE06 with spin–orbit coupling isn't set up here for magnets.", "Spin–orbit coupling, which is left out, may change this gap.", "The remaining notes are on the crystal's structure and ground state.", "Without a U, r²SCAN can turn an insulating oxide or halide with moments into a metal.", "The magnetic orders were compared without spin–orbit coupling, which is strong on Pt, and can change which is lowest.", "r²SCAN can give a metal moments that are too large, or that the real one lacks, and can choose the wrong order."], "caution": "Some of these results are doubtful; see the notes after them.", "structure": {"cell": {"a": 7.204, "c": 6.206}, "sites": [["Ba", "2a", 0, 0, 0], ["Ba", "4h", 0.1741, 0.6741, 0.5], ["Pt", "2d", 0, 0.5, 0], ["O", "2b", 0, 0, 0.5], ["O", "8k", 0.3641, 0.8641, 0.2163]], "relaxed_in": "r²SCAN", "starting_structure": "a calculated one from the Alexandria database"}, "values": {"band_gap_eV": 0.19, "gap_type": "indirect", "valence_top_at": "M", "conduction_bottom_at": "Γ", "least_direct_gap_eV": 0.26, "least_direct_gap_at": "Γ", "band_gap_with_spin_orbit_eV": null, "sizes_of_the_largest_moments_within_atomic_spheres_μB": {"Pt": 0.71, "O": 0.22}}, "ground_state": {"method": "r²SCAN", "program": "dft", "energy_above_hull_meV_per_atom": 88, "band_gap_eV": 0.0, "band_gap_with_spin_orbit_eV": 0.0, "magnetic_order": "ferromagnetic"}, "notes_on_the_results": {"notes": ["Both edges belong to the minority spin.", "HSE06 can hold up moments and open a false gap in a compound of a 4d or 5d metal that is really a metal, as many ruthenates and molybdates are.", "The remaining notes are on the crystal's structure and ground state.", "Spin–orbit coupling takes the ground state's density of states at the Fermi level from 0.74 to 0.54 per eV per atom. So large a change may come from a sharp peak, and is then unreliable."]}, "run_times": {"this_property": ["HSE06 single point with band energies, 3 runs (18 atoms, 54 k-points, spin-polarised): from 77 s to 92 s (both of those: bands at 3 k-points) on 16 vCPUs (AMD EPYC), summing to 4.2 min.", "HSE06 single point with band energies (18 atoms, 54 k-points, bands at 6 k-points, spin-polarised): 57 s on 32 vCPUs (AMD EPYC).", "PBEsol+U single point, 4 runs (18 atoms, 8 k-points, spin-polarised): 10 to 13 s each on 4 vCPUs (AMD EPYC), summing to 45 s.", "PBEsol+U search for the lowest filling of the orbitals (18 atoms, 8 k-points, spin-polarised, light settings): 72 s on 4 vCPUs (AMD EPYC).", "Together these used 1.8 vCPU-hours."]}}